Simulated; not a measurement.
{"subject": "A step of wet etching: the Ge–N bond of GeF₃–NHGe(OH)₃, attacked in water by OH⁻, with 3 further water molecules", "context": "The cluster is a free molecule that stands for one site of the oxidised surface of a nitride of Ge, with no lattice to hold it. The etchant is met in TMAH, KOH and ammonia baths. Clusters and etchants are crossed systematically, so this needn't be a workable etch, and one step's rate isn't a film's etch rate.", "cluster_smiles": "[OH][Ge]([OH])([OH])[NH:2][Ge:1]([F])([F])[F]", "etchant_smiles": "[OH-:3]", "numbered_atoms": "1 is the centre, 2 leaves it, and 3 or an atom like it attacks. Protons on N, O, S and halogens are free to move, so the names are of the starting forms.", "total_charge": -1, "method": {"search": "A learned potential (OrbMol-v2), with a correction for the solvent that we fitted to DFT, searched at random for the complexes, intermediates and saddles, with protons passing directly or by way of the other molecules. It kept only paths on which the named etchant breaks the named bond, though a water may bind the centre too, and which leave the cluster's other bonds whole. So an attack by another of the molecules, on another bond or on a capping group may be faster. Most of that search ran on a quicker network that we taught to copy the potential, which then refined the lowest. All structures are closed shells, so no path by way of radicals, or of the solid's own electrons and holes, was searched.", "structures_and_vibrations": "B3LYP-D4 in PySCF, in a C-PCM continuum of water with SMD's radii (but at least 2 Å for metals), then converged the lowest candidates, followed each saddle downhill to both its ends by relaxations in short steps, and gave the vibrations, by differences of its forces. Its basis is def2-SVP on H to F, and def2-TZVP on heavier atoms without the main groups' f functions, with diffuse functions on N, chalcogens and halogens. Every structure, vibration and energy here is from DFT or beyond. ", "energies": "Final energies are single points by PySCF, in the def2-TZVPD basis with density fitting, in SMD's continuum of water at 25 °C, with SMD18's radii for Br and I and at least 2 Å for each metal. Elements past Kr have def2's scalar-relativistic core potentials, and there is no other relativity, no spin–orbit coupling and no counterpoise correction. The second continuum is C-PCM, with 1.2 times the van der Waals radii (1.32 Å for H, and at least 2.4 Å for metals) and no surface tensions. The values in a vacuum are on the same structures. There most ions with two or more negative charges don't bind their last electrons, which only the basis holds in. CCSD(T) is a composite estimate of its basis limit in a vacuum, with ωB97M-V's solvation energy added: Hartree–Fock in quadruple zeta, MP2's correlation extrapolated from triple and quadruple zeta (both by PySCF), and Psi4's DLPNO-CCSD(T) less its local MP2 in triple zeta, with its normal cut-offs, but for a tight one on pairs and looser ones on triples. The bases are jun-cc-pV(n+d)Z for H, B to F and Al to Cl, cc-pwCVnZ for the d block, and aug-cc-pwCVnZ less its highest diffuse shell for the heavier p block, with core potentials from Cu on. The d block's outer cores and the heavier p block's d shells are correlated, and other cores are frozen. On 14 small reactions of ours, the local approximation was 0.014 eV (0.6% of their mean size) from canonical CCSD(T) on average, and at most 0.04 eV (3%), and bound every complex a little too weakly.", "charges_and_bond_orders": "Charges, Wiberg's bond orders (both in intrinsic atomic orbitals) and frontier levels are ωB97M-V's in SMD. Atoms are numbered by their lines in that point's own structure, and angles are in degrees.", "free_energies": "A free energy adds to each method's energy the zero-point and thermal terms of a rigid rotor and harmonic oscillator, with Grimme's free-rotor entropy for soft modes, at 1 mol/L. Each state is the lowest arrangement that was found for it, with no symmetry number or entropy of conformers, so values are for one bond. Changes of conformer and of hydrogen bonds, the moves of protons away from an intermediate's centre or within the reactants' and products' complexes, and a metal's uptake of water are all taken to be fast.", "barriers_and_rates": "The barrier is the largest rise in free energy along the path, from the separate reactants, their complex, or any intermediate that is reached before that rise's top. B3LYP-D4, with estimated thermal terms, judges which minima off the path are so reached. But where such a minimum seemed deep enough to raise the barrier, and its way in lay within about 30 kJ/mol of that top, ωB97M-V at 25 °C settles it for all methods. Every method's barrier is along the path that is lowest by ωB97M-V, which needn't be its own lowest. Rates are Eyring's, with no tunnelling or recrossing. The continuum is that of pure water at 25 °C at every temperature, which is a rough stand-in for a hot or concentrated bath, and its own entropy is counted in the energy. Bringing molecules together costs a gas's entropy here, so a barrier from the separate reactants probably grows too fast with temperature, by roughly 15 kJ/mol in 100 K, and these rates give no reliable activation energy."}, "known_errors": "These calculations missed their check against measurements, in every method. On 31 measured rates of molecules in water, ωB97M-V's barriers are 13 kJ/mol (17%) off on average, which is over a hundredfold in rate. It orders 49 of 53 clearly different pairs of molecules' rates rightly, but its differences are about as far off as the measured ones are large. Against 19 etch rates of Si, Ge and their compounds, each taken as one site's barrier, it's 27 kJ/mol (30%) off, and orders only 16 of 21 clear pairs rightly, so it doesn't predict selectivities. Its 22 activation energies are 30 kJ/mol (51%) too low on average. No molecule tested an oxidation, fluoride's attack on Si, or any bond of Si or Ge but Si–O, and nothing tested HfO₂, ZrO₂, a low-k film or any III–V compound but AlN. Water's own path also runs in such a bath, so a barrier above water's doesn't mean that this etchant slows the step. In our own tests, three new searches in place of the one, with an earlier and less thorough way of following them up, moved 102 barriers by 4 kJ/mol (6%) on average, 13 of them by over 10, and by at most 26. Converging and vibrating the structures again in a triple-zeta basis on every atom moved 21 smaller cases' barriers by 1.2 kJ/mol (1.4%) on average, and by at most 4. The forces leave out the grid's response. Adding it, on a finer grid, moved 34 structures' free energies by 0.3 kJ/mol on average (0.4% of a typical barrier), and by at most 3.", "separate_reactants": {"about": "The zero of every level is the cluster alone at 1 mol/L, and the etchant together with its waters at 1 mol/L, each in the continuum.", "cluster": {"centre": "Ge6", "centre's_charge": 1.94, "centre's_neighbours": [{"atoms": "Ge6–N5", "group": "NH(Ge), which leaves", "length_ang": 1.775, "bond_order": 0.92, "charge": -1.1, "hydrogen_bonds_accepted": 0}, {"atoms": "Ge6–F7", "group": "F", "length_ang": 1.742, "bond_order": 0.66, "charge": -0.55, "hydrogen_bonds_accepted": 0, "angle_from_the_leaving_atom": 116}, {"atoms": "Ge6–F8", "group": "F", "length_ang": 1.739, "bond_order": 0.67, "charge": -0.55, "hydrogen_bonds_accepted": 0, "angle_from_the_leaving_atom": 112}, {"atoms": "Ge6–F9", "group": "F", "length_ang": 1.742, "bond_order": 0.66, "charge": -0.55, "hydrogen_bonds_accepted": 0, "angle_from_the_leaving_atom": 116}], "highest_filled_eV": -10.963, "lowest_empty_eV": 0.204, "imaginary_modes_counted_as_real_per_cm": ["19i"]}, "etchant_with_its_waters": {"molecules": "OH⁻ + 3 H₂O", "highest_filled_eV": -9.85}}, "mechanism": "associative: the centre takes a new group, and the bond breaks afterwards", "lowest_path_found": [{"point": "the reactants' complex", "molecules": "Ge₂H₃NO₃F₃⁻ + 4 H₂O", "free_energy_at_25_C_kJ_per_mol": {"ωB97M-V": -7.2, "PBE0-D3(BJ)": -11.1, "r²SCAN-D4": -16.5, "LC-ωPBE-D3(BJ)": -0.1, "ωB97M-V in C-PCM": -15.5}, "energy_without_thermal_terms_by_ωB97M-V_kJ_per_mol": -90.1, "centre": "Ge6", "centre's_charge": 1.91, "centre's_neighbours": [{"atoms": "Ge6–N5", "group": "NH(Ge), which leaves", "length_ang": 1.763, "bond_order": 0.98, "charge": -1.1, "hydrogen_bonds_accepted": 0}, {"atoms": "Ge6–F7", "group": "F", "length_ang": 1.751, "bond_order": 0.64, "charge": -0.55, "hydrogen_bonds_accepted": 0, "angle_from_the_leaving_atom": 117}, {"atoms": "Ge6–F8", "group": "F", "length_ang": 1.744, "bond_order": 0.66, "charge": -0.55, "hydrogen_bonds_accepted": 0, "angle_from_the_leaving_atom": 113}, {"atoms": "Ge6–F9", "group": "F", "length_ang": 1.75, "bond_order": 0.64, "charge": -0.55, "hydrogen_bonds_accepted": 0, "angle_from_the_leaving_atom": 117}]}, {"point": "held point 1", "what": "No lower saddle was found for this part, in which Ge6–O12 forms. In its place this is the structure relaxed with Ge6–O12 held apart, from which DFT falls to the bonded side when it's let go.", "force_left_on_that_bond_eV_per_ang": 0.02, "free_energy_at_25_C_kJ_per_mol": {"ωB97M-V": -3.1, "PBE0-D3(BJ)": -2.1, "r²SCAN-D4": -8.1, "LC-ωPBE-D3(BJ)": 5.6, "ωB97M-V in C-PCM": -14.2}, "energy_without_thermal_terms_by_ωB97M-V_kJ_per_mol": -81.7, "centre": "Ge6", "centre's_charge": 1.89, "centre's_neighbours": [{"atoms": "Ge6–N5", "group": "NH(Ge), which leaves", "length_ang": 1.769, "bond_order": 0.96, "charge": -1.1, "hydrogen_bonds_accepted": 0}, {"atoms": "Ge6–F7", "group": "F", "length_ang": 1.745, "bond_order": 0.66, "charge": -0.56, "hydrogen_bonds_accepted": 0, "angle_from_the_leaving_atom": 113}, {"atoms": "Ge6–F8", "group": "F", "length_ang": 1.749, "bond_order": 0.64, "charge": -0.56, "hydrogen_bonds_accepted": 0, "angle_from_the_leaving_atom": 120}, {"atoms": "Ge6–F9", "group": "F", "length_ang": 1.749, "bond_order": 0.65, "charge": -0.56, "hydrogen_bonds_accepted": 0, "angle_from_the_leaving_atom": 114}, {"atoms": "Ge6–O12", "group": "OH₂", "length_ang": 3.459, "bond_order": 0, "charge": -0.86, "hydrogen_bonds_accepted": 0, "angle_from_the_leaving_atom": 76}]}, {"point": "intermediate 1", "what": "an adduct", "molecules": "Ge₂H₅NO₄F₃⁻ + 3 H₂O", "free_energy_at_25_C_kJ_per_mol": {"ωB97M-V": -38.6, "PBE0-D3(BJ)": -39.4, "r²SCAN-D4": -52.8, "LC-ωPBE-D3(BJ)": -32.3, "ωB97M-V in C-PCM": -49.6}, "energy_without_thermal_terms_by_ωB97M-V_kJ_per_mol": -131.7, "centre": "Ge6", "centre's_charge": 1.83, "centre's_neighbours": [{"atoms": "Ge6–N5", "group": "NH(Ge), which leaves", "length_ang": 1.806, "bond_order": 0.86, "charge": -1.1, "hydrogen_bonds_accepted": 0}, {"atoms": "Ge6–F7", "group": "F", "length_ang": 1.782, "bond_order": 0.59, "charge": -0.59, "hydrogen_bonds_accepted": 0, "angle_from_the_leaving_atom": 120}, {"atoms": "Ge6–F8", "group": "F", "length_ang": 1.783, "bond_order": 0.59, "charge": -0.59, "hydrogen_bonds_accepted": 0, "angle_from_the_leaving_atom": 123}, {"atoms": "Ge6–F9", "group": "F", "length_ang": 1.826, "bond_order": 0.54, "charge": -0.63, "hydrogen_bonds_accepted": 0, "angle_from_the_leaving_atom": 95}, {"atoms": "Ge6–O13", "group": "OH₂", "length_ang": 1.956, "bond_order": 0.46, "charge": -0.71, "hydrogen_bonds_accepted": 0, "angle_from_the_leaving_atom": 97}]}, {"point": "saddle 1", "what": "Between the two ends of its descents, H18 moves from O10 to O1 and H24 moves from O13 to O10.", "unstable_mode_per_cm": "905i", "that_mode_mostly_changes": ["O10–H24", "O13–H24", "O1–H18"], "free_energy_at_25_C_kJ_per_mol": {"ωB97M-V": -41.6, "PBE0-D3(BJ)": -46.6, "r²SCAN-D4": -62.3, "LC-ωPBE-D3(BJ)": -39.2, "ωB97M-V in C-PCM": -52.4}, "energy_without_thermal_terms_by_ωB97M-V_kJ_per_mol": -121.4, "note": "By ωB97M-V, with the thermal terms, it lies under a neighbouring minimum, and so is no barrier from that side.", "centre": "Ge6", "centre's_charge": 1.82, "centre's_neighbours": [{"atoms": "Ge6–N5", "group": "NH(Ge), which leaves", "length_ang": 1.815, "bond_order": 0.84, "charge": -1.1, "hydrogen_bonds_accepted": 0}, {"atoms": "Ge6–F7", "group": "F", "length_ang": 1.791, "bond_order": 0.58, "charge": -0.6, "hydrogen_bonds_accepted": 0, "angle_from_the_leaving_atom": 120}, {"atoms": "Ge6–F8", "group": "F", "length_ang": 1.794, "bond_order": 0.58, "charge": -0.6, "hydrogen_bonds_accepted": 0, "angle_from_the_leaving_atom": 122}, {"atoms": "Ge6–F9", "group": "F", "length_ang": 1.839, "bond_order": 0.52, "charge": -0.64, "hydrogen_bonds_accepted": 0, "angle_from_the_leaving_atom": 93}, {"atoms": "Ge6–O13", "group": "OH₂", "length_ang": 1.898, "bond_order": 0.54, "charge": -0.78, "hydrogen_bonds_accepted": 0, "angle_from_the_leaving_atom": 98}], "other_changing_bonds": [{"atoms": "O1–H18", "length_ang": 1.342, "bond_order": 0.31}, {"atoms": "O10–H18", "length_ang": 1.108, "bond_order": 0.53}, {"atoms": "O10–H24", "length_ang": 1.214, "bond_order": 0.42}, {"atoms": "O13–H24", "length_ang": 1.204, "bond_order": 0.43}]}, {"point": "intermediate 2", "what": "an adduct", "molecules": "Ge₂H₅NO₄F₃⁻ + 3 H₂O", "free_energy_at_25_C_kJ_per_mol": {"ωB97M-V": -109.1, "PBE0-D3(BJ)": -101.2, "r²SCAN-D4": -111.9, "LC-ωPBE-D3(BJ)": -99.8, "ωB97M-V in C-PCM": -121.3}, "energy_without_thermal_terms_by_ωB97M-V_kJ_per_mol": -202.7, "centre": "Ge6", "centre's_charge": 1.81, "centre's_neighbours": [{"atoms": "Ge6–N5", "group": "NH(Ge), which leaves", "length_ang": 1.842, "bond_order": 0.77, "charge": -1.08, "hydrogen_bonds_accepted": 1}, {"atoms": "Ge6–F7", "group": "F", "length_ang": 1.788, "bond_order": 0.59, "charge": -0.59, "hydrogen_bonds_accepted": 0, "angle_from_the_leaving_atom": 122}, {"atoms": "Ge6–F8", "group": "F", "length_ang": 1.847, "bond_order": 0.5, "charge": -0.65, "hydrogen_bonds_accepted": 0, "angle_from_the_leaving_atom": 93}, {"atoms": "Ge6–F9", "group": "F", "length_ang": 1.862, "bond_order": 0.47, "charge": -0.63, "hydrogen_bonds_accepted": 0, "angle_from_the_leaving_atom": 91}, {"atoms": "Ge6–O11", "group": "OH", "length_ang": 1.801, "bond_order": 0.72, "charge": -0.85, "hydrogen_bonds_accepted": 1, "angle_from_the_leaving_atom": 121}]}, {"point": "saddle 2", "what": "Between the two ends of its descents, Ge6–O10 forms.", "unstable_mode_per_cm": "69i", "that_mode_mostly_changes": ["Ge6–O10"], "free_energy_at_25_C_kJ_per_mol": {"ωB97M-V": -88.0, "PBE0-D3(BJ)": -71.2, "r²SCAN-D4": -87.5, "LC-ωPBE-D3(BJ)": -74.0, "ωB97M-V in C-PCM": -102.1}, "energy_without_thermal_terms_by_ωB97M-V_kJ_per_mol": -174.0, "note": "By ωB97M-V, with the thermal terms, it lies under a neighbouring minimum, and so is no barrier from that side.", "centre": "Ge6", "centre's_charge": 1.78, "centre's_neighbours": [{"atoms": "Ge6–N5", "group": "NH(Ge), which leaves", "length_ang": 1.84, "bond_order": 0.78, "charge": -1.09, "hydrogen_bonds_accepted": 0}, {"atoms": "Ge6–F7", "group": "F", "length_ang": 1.837, "bond_order": 0.52, "charge": -0.64, "hydrogen_bonds_accepted": 0, "angle_from_the_leaving_atom": 91}, {"atoms": "Ge6–F8", "group": "F", "length_ang": 1.872, "bond_order": 0.45, "charge": -0.61, "hydrogen_bonds_accepted": 1, "angle_from_the_leaving_atom": 91}, {"atoms": "Ge6–F9", "group": "F", "length_ang": 1.806, "bond_order": 0.57, "charge": -0.6, "hydrogen_bonds_accepted": 0, "angle_from_the_leaving_atom": 154}, {"atoms": "Ge6–O10", "group": "OH₂", "length_ang": 2.734, "bond_order": 0.1, "charge": -0.77, "hydrogen_bonds_accepted": 0, "angle_from_the_leaving_atom": 80}, {"atoms": "Ge6–O13", "group": "OH", "length_ang": 1.816, "bond_order": 0.67, "charge": -0.86, "hydrogen_bonds_accepted": 1, "angle_from_the_leaving_atom": 105}]}, {"point": "intermediate 3", "what": "an adduct", "molecules": "Ge₂H₇NO₅F₃⁻ + 2 H₂O", "free_energy_at_25_C_kJ_per_mol": {"ωB97M-V": -84.7, "PBE0-D3(BJ)": -73.5, "r²SCAN-D4": -92.2, "LC-ωPBE-D3(BJ)": -71.7, "ωB97M-V in C-PCM": -97.4}, "energy_without_thermal_terms_by_ωB97M-V_kJ_per_mol": -183.4, "centre": "Ge6", "centre's_charge": 1.75, "centre's_neighbours": [{"atoms": "Ge6–N5", "group": "NH(Ge), which leaves", "length_ang": 1.915, "bond_order": 0.66, "charge": -1.08, "hydrogen_bonds_accepted": 1}, {"atoms": "Ge6–F7", "group": "F", "length_ang": 1.843, "bond_order": 0.51, "charge": -0.64, "hydrogen_bonds_accepted": 0, "angle_from_the_leaving_atom": 90}, {"atoms": "Ge6–F8", "group": "F", "length_ang": 1.859, "bond_order": 0.48, "charge": -0.61, "hydrogen_bonds_accepted": 1, "angle_from_the_leaving_atom": 96}, {"atoms": "Ge6–F9", "group": "F", "length_ang": 1.84, "bond_order": 0.52, "charge": -0.63, "hydrogen_bonds_accepted": 0, "angle_from_the_leaving_atom": 174}, {"atoms": "Ge6–O10", "group": "OH₂", "length_ang": 2.108, "bond_order": 0.33, "charge": -0.69, "hydrogen_bonds_accepted": 0, "angle_from_the_leaving_atom": 92}, {"atoms": "Ge6–O13", "group": "OH", "length_ang": 1.852, "bond_order": 0.61, "charge": -0.87, "hydrogen_bonds_accepted": 1, "angle_from_the_leaving_atom": 91}]}, {"point": "saddle 3", "what": "Between the two ends of its descents, H17 moves from O12 to N5 and H22 moves from O10 to O12.", "unstable_mode_per_cm": "1094i", "that_mode_mostly_changes": ["O12–H17", "N5–H17"], "free_energy_at_25_C_kJ_per_mol": {"ωB97M-V": -64.6, "PBE0-D3(BJ)": -63.8, "r²SCAN-D4": -87.7, "LC-ωPBE-D3(BJ)": -58.0, "ωB97M-V in C-PCM": -78.3}, "energy_without_thermal_terms_by_ωB97M-V_kJ_per_mol": -155.3, "centre": "Ge6", "centre's_charge": 1.77, "centre's_neighbours": [{"atoms": "Ge6–N5", "group": "NH₂(Ge), which leaves", "length_ang": 1.983, "bond_order": 0.56, "charge": -0.98, "hydrogen_bonds_accepted": 0}, {"atoms": "Ge6–F7", "group": "F", "length_ang": 1.837, "bond_order": 0.51, "charge": -0.63, "hydrogen_bonds_accepted": 0, "angle_from_the_leaving_atom": 89}, {"atoms": "Ge6–F8", "group": "F", "length_ang": 1.857, "bond_order": 0.48, "charge": -0.61, "hydrogen_bonds_accepted": 1, "angle_from_the_leaving_atom": 93}, {"atoms": "Ge6–F9", "group": "F", "length_ang": 1.831, "bond_order": 0.53, "charge": -0.63, "hydrogen_bonds_accepted": 0, "angle_from_the_leaving_atom": 176}, {"atoms": "Ge6–O10", "group": "OH₂", "length_ang": 2.027, "bond_order": 0.4, "charge": -0.72, "hydrogen_bonds_accepted": 0, "angle_from_the_leaving_atom": 90}, {"atoms": "Ge6–O13", "group": "OH", "length_ang": 1.846, "bond_order": 0.62, "charge": -0.87, "hydrogen_bonds_accepted": 1, "angle_from_the_leaving_atom": 90}], "other_changing_bonds": [{"atoms": "N5–H17", "length_ang": 1.26, "bond_order": 0.46}, {"atoms": "O10–H22", "length_ang": 1.065, "bond_order": 0.59}, {"atoms": "O12–H17", "length_ang": 1.261, "bond_order": 0.39}, {"atoms": "O12–H22", "length_ang": 1.436, "bond_order": 0.25}]}, {"point": "intermediate 4", "what": "an adduct", "molecules": "Ge₂H₇NO₅F₃⁻ + 2 H₂O", "free_energy_at_25_C_kJ_per_mol": {"ωB97M-V": -128.2, "PBE0-D3(BJ)": -119.4, "r²SCAN-D4": -137.6, "LC-ωPBE-D3(BJ)": -119.7, "ωB97M-V in C-PCM": -134.2}, "energy_without_thermal_terms_by_ωB97M-V_kJ_per_mol": -225.6, "centre": "Ge6", "centre's_charge": 1.78, "centre's_neighbours": [{"atoms": "Ge6–N5", "group": "NH₂(Ge), which leaves", "length_ang": 2.103, "bond_order": 0.41, "charge": -0.89, "hydrogen_bonds_accepted": 0}, {"atoms": "Ge6–F7", "group": "F", "length_ang": 1.848, "bond_order": 0.5, "charge": -0.64, "hydrogen_bonds_accepted": 0, "angle_from_the_leaving_atom": 84}, {"atoms": "Ge6–F8", "group": "F", "length_ang": 1.835, "bond_order": 0.52, "charge": -0.64, "hydrogen_bonds_accepted": 0, "angle_from_the_leaving_atom": 171}, {"atoms": "Ge6–F9", "group": "F", "length_ang": 1.859, "bond_order": 0.48, "charge": -0.61, "hydrogen_bonds_accepted": 1, "angle_from_the_leaving_atom": 85}, {"atoms": "Ge6–O10", "group": "OH", "length_ang": 1.86, "bond_order": 0.6, "charge": -0.87, "hydrogen_bonds_accepted": 1, "angle_from_the_leaving_atom": 91}, {"atoms": "Ge6–O13", "group": "OH", "length_ang": 1.863, "bond_order": 0.6, "charge": -0.87, "hydrogen_bonds_accepted": 1, "angle_from_the_leaving_atom": 93}]}, {"point": "saddle 4", "what": "Between the two ends of its descents, Ge6–N5 breaks.", "unstable_mode_per_cm": "59i", "that_mode_mostly_changes": ["N5–Ge6"], "free_energy_at_25_C_kJ_per_mol": {"ωB97M-V": -104.1, "PBE0-D3(BJ)": -92.9, "r²SCAN-D4": -109.6, "LC-ωPBE-D3(BJ)": -92.5, "ωB97M-V in C-PCM": -117.9}, "energy_without_thermal_terms_by_ωB97M-V_kJ_per_mol": -196.7, "centre": "Ge6", "centre's_charge": 1.84, "centre's_neighbours": [{"atoms": "Ge6–N5", "group": "NH₂(Ge), which leaves", "length_ang": 3.081, "bond_order": 0.06, "charge": -0.97, "hydrogen_bonds_accepted": 0}, {"atoms": "Ge6–F7", "group": "F", "length_ang": 1.837, "bond_order": 0.49, "charge": -0.61, "hydrogen_bonds_accepted": 1, "angle_from_the_leaving_atom": 96}, {"atoms": "Ge6–F8", "group": "F", "length_ang": 1.785, "bond_order": 0.58, "charge": -0.6, "hydrogen_bonds_accepted": 0, "angle_from_the_leaving_atom": 172}, {"atoms": "Ge6–F9", "group": "F", "length_ang": 1.839, "bond_order": 0.51, "charge": -0.64, "hydrogen_bonds_accepted": 0, "angle_from_the_leaving_atom": 79}, {"atoms": "Ge6–O10", "group": "OH", "length_ang": 1.806, "bond_order": 0.71, "charge": -0.83, "hydrogen_bonds_accepted": 1, "angle_from_the_leaving_atom": 74}, {"atoms": "Ge6–O11", "group": "OH", "length_ang": 1.805, "bond_order": 0.71, "charge": -0.83, "hydrogen_bonds_accepted": 1, "angle_from_the_leaving_atom": 74}]}, {"point": "the products' complex", "molecules": "GeH₃O₃F₃²⁻ + GeH₆NO₃⁺ + H₂O", "free_energy_at_25_C_kJ_per_mol": {"ωB97M-V": -120.5, "PBE0-D3(BJ)": -109.9, "r²SCAN-D4": -133.0, "LC-ωPBE-D3(BJ)": -111.6, "ωB97M-V in C-PCM": -122.1}, "energy_without_thermal_terms_by_ωB97M-V_kJ_per_mol": -209.7, "centre": "Ge6", "centre's_charge": 1.76, "centre's_neighbours": [{"atoms": "Ge6–N5", "group": "NH₃(Ge), which leaves", "length_ang": 4.185, "bond_order": 0, "charge": -0.77, "hydrogen_bonds_accepted": 0}, {"atoms": "Ge6–F7", "group": "F", "length_ang": 1.878, "bond_order": 0.45, "charge": -0.62, "hydrogen_bonds_accepted": 1}, {"atoms": "Ge6–F8", "group": "F", "length_ang": 1.906, "bond_order": 0.42, "charge": -0.62, "hydrogen_bonds_accepted": 1}, {"atoms": "Ge6–F9", "group": "F", "length_ang": 1.866, "bond_order": 0.48, "charge": -0.66, "hydrogen_bonds_accepted": 0}, {"atoms": "Ge6–O10", "group": "OH", "length_ang": 1.877, "bond_order": 0.59, "charge": -0.85, "hydrogen_bonds_accepted": 1}, {"atoms": "Ge6–O11", "group": "OH", "length_ang": 1.859, "bond_order": 0.63, "charge": -0.93, "hydrogen_bonds_accepted": 0}, {"atoms": "Ge6–O13", "group": "OH", "length_ang": 1.883, "bond_order": 0.57, "charge": -0.86, "hydrogen_bonds_accepted": 1}]}], "barrier": {"at_25_C_kJ_per_mol": {"ωB97M-V": 44.5, "PBE0-D3(BJ)": 37.4, "r²SCAN-D4": 28.0, "LC-ωPBE-D3(BJ)": 41.7, "ωB97M-V in C-PCM": 43.0}, "range_over_the_methods_kJ_per_mol": 16.5, "that_range_as_percent_of_ωB97M-V's_barrier": 37, "by_ωB97M-V_it_runs": "from intermediate 2 to saddle 3", "its_parts_by_ωB97M-V_kJ_per_mol": {"energy_in_a_vacuum": 49.6, "the_continuum": -2.1, "zero_point_energy": -10.3, "thermal_enthalpy": -5.9, "minus_T_times_entropy": 13.3}, "the_same_rise_by_the_structures'_B3LYP-D4_kJ_per_mol": 41.6}, "rates": [{"celsius": 25, "barrier_by_ωB97M-V_kJ_per_mol": 44.5, "log10_of_the_rate_per_second_with_1_mol_per_L_of_etchant": {"ωB97M-V": 5.0, "PBE0-D3(BJ)": 6.2, "r²SCAN-D4": 7.9, "LC-ωPBE-D3(BJ)": 5.5, "ωB97M-V in C-PCM": 5.3}}, {"celsius": 80, "barrier_by_ωB97M-V_kJ_per_mol": 46.4, "log10_of_the_rate_per_second_with_1_mol_per_L_of_etchant": {"ωB97M-V": 6.0, "PBE0-D3(BJ)": 7.1, "r²SCAN-D4": 8.7, "LC-ωPBE-D3(BJ)": 6.4, "ωB97M-V in C-PCM": 6.2}}], "another_path": {"mechanism": "associative: the centre takes a new group, and the bond breaks afterwards", "points": ["the reactants' complex", {"point": "held point 2", "what": "No lower saddle was found for this part, in which Ge6–O11 forms and H20 moves from O11 to O4. In its place this is the structure relaxed with Ge6–O11 held apart, from which DFT falls to the bonded side when it's let go.", "force_left_on_that_bond_eV_per_ang": 0.02, "free_energy_at_25_C_kJ_per_mol": {"ωB97M-V": 2.7, "PBE0-D3(BJ)": 1.5, "r²SCAN-D4": -5.3, "LC-ωPBE-D3(BJ)": 10.9, "ωB97M-V in C-PCM": 2.1}, "energy_without_thermal_terms_by_ωB97M-V_kJ_per_mol": -79.8, "centre": "Ge6", "centre's_charge": 1.91, "centre's_neighbours": [{"atoms": "Ge6–N5", "group": "NH(Ge), which leaves", "length_ang": 1.784, "bond_order": 0.94, "charge": -1.09, "hydrogen_bonds_accepted": 1}, {"atoms": "Ge6–F7", "group": "F", "length_ang": 1.747, "bond_order": 0.66, "charge": -0.55, "hydrogen_bonds_accepted": 0, "angle_from_the_leaving_atom": 115}, {"atoms": "Ge6–F8", "group": "F", "length_ang": 1.743, "bond_order": 0.66, "charge": -0.55, "hydrogen_bonds_accepted": 0, "angle_from_the_leaving_atom": 115}, {"atoms": "Ge6–F9", "group": "F", "length_ang": 1.741, "bond_order": 0.66, "charge": -0.55, "hydrogen_bonds_accepted": 0, "angle_from_the_leaving_atom": 116}, {"atoms": "Ge6–O11", "group": "OH₂", "length_ang": 3.459, "bond_order": 0, "charge": -0.86, "hydrogen_bonds_accepted": 0, "angle_from_the_leaving_atom": 80}]}, "intermediate 2", "saddle 2", "intermediate 3", "saddle 3", "intermediate 4", "saddle 4", "the products' complex"], "barrier_at_25_C_kJ_per_mol": {"ωB97M-V": 44.5, "PBE0-D3(BJ)": 37.4, "r²SCAN-D4": 28.0, "LC-ωPBE-D3(BJ)": 41.7, "ωB97M-V in C-PCM": 43.0}}, "net_reaction": {"about": "That bond's reaction with the neutral reagent, between separate molecules in the continuum with no explicit water, each at 1 mol/L but for water, which is pure. Against eight measured equilibria, ωB97M-V's net reactions are 28 kJ/mol (109%) too favourable for the four in which HF replaces a borate's OH, and 6 (47%) off on average for the rest.", "smiles": "O + [OH][Ge]([OH])([OH])[NH][Ge]([F])([F])[F] >> [NH2][Ge]([OH])([OH])[OH] + [OH][Ge]([F])([F])[F]", "free_energy_at_25_C_kJ_per_mol": {"ωB97M-V": -6.6, "PBE0-D3(BJ)": -5.9, "r²SCAN-D4": -9.8, "LC-ωPBE-D3(BJ)": -2.9, "CCSD(T)": -5.9, "ωB97M-V in C-PCM": -6.3}, "energy_without_thermal_terms_by_ωB97M-V_kJ_per_mol": 9.1}, "other_saddles_or_held_points": {"about": "These are the structures' own B3LYP-D4 energies, with no thermal terms, above the reactants' complex. None is on the paths above.", "list": [{"between": ["intermediate 4", "an adduct"], "is_a_saddle": true, "energy_kJ_per_mol": -89.3, "changing_bonds_ang": ["O–H 1.31", "O–H 1.14"]}, {"between": ["an adduct", "an adduct"], "is_a_saddle": true, "energy_kJ_per_mol": -48.3, "changing_bonds_ang": ["Ge–O 2.97"]}, {"between": ["intermediate 2", "an adduct"], "is_a_saddle": true, "energy_kJ_per_mol": -29.0, "changing_bonds_ang": ["N–H 1.18", "O–H 1.37"]}]}, "starts_in_the_search": 8769, "series": ["MF₃–NHM(OH)₃, in which what changes is the element M", "GeF₃–NHGe(OH)₃ with each etchant"], "structures_ang": {"the separate cluster": ["O 1.039 1.197 2.059", "Ge 0.008 0.064 1.167", "O 0.820 -1.444 0.696", "O -1.320 -0.127 2.325", "N -0.553 0.661 -0.472", "Ge -0.127 0.010 -2.067", "F 1.577 -0.070 -2.419", "F -0.810 0.944 -3.364", "F -0.643 -1.625 -2.378", "H 1.825 1.457 1.552", "H 1.351 -1.845 1.404", "H -2.018 -0.716 1.994", "H -1.149 1.492 -0.496"], "the reactants' complex": ["O -1.271 2.310 0.973", "Ge -0.502 1.190 -0.187", "O -1.286 -0.324 -0.443", "O -0.350 2.261 -1.610", "N 1.226 0.827 0.447", "Ge 1.988 -0.743 0.694", "F 2.153 -1.788 -0.701", "F 3.618 -0.622 1.301", "F 1.220 -1.844 1.817", "O -1.757 -1.524 1.837", "O -1.863 0.827 3.222", "O 0.512 0.703 -3.710", "O -0.251 -1.608 -2.475", "H -1.480 1.840 1.819", "H -0.667 -1.142 -1.678", "H -0.010 1.754 -2.390", "H 1.840 1.617 0.659", "H -1.586 -1.092 0.938", "H -1.820 -0.066 2.788", "H -1.128 0.835 3.853", "H 1.478 0.699 -3.782", "H 0.280 -0.179 -3.314", "H 0.564 -1.995 -2.120", "H -0.908 -1.935 2.062"], "held point 1": ["O -1.037 -3.036 -0.007", "Ge -1.151 -1.290 0.415", "O -2.102 -1.105 1.936", "O -1.733 -0.429 -0.950", "N 0.510 -0.770 1.077", "Ge 0.728 0.262 2.498", "F 2.360 0.853 2.678", "F -0.265 1.687 2.700", "F 0.427 -0.551 4.016", "O 2.148 -0.078 -1.255", "O -1.405 2.178 -0.626", "O 1.335 2.398 -0.155", "O 0.026 -0.426 -2.912", "H -0.637 -3.554 0.710", "H -3.044 -0.946 1.772", "H -0.675 -0.464 -2.186", "H 1.226 -0.607 0.352", "H 2.996 -0.277 -1.678", "H -1.558 1.191 -0.763", "H -1.649 2.592 -1.466", "H 0.366 2.336 -0.322", "H 1.697 1.574 -0.544", "H 1.449 -0.245 -1.942", "H -0.011 -1.291 -3.347"], "intermediate 1": ["O -1.343 -0.571 1.259", "Ge -1.567 0.443 -0.112", "O -1.572 -0.641 -1.579", "O -3.120 1.360 -0.130", "N -0.375 1.821 -0.375", "Ge 1.396 1.872 -0.729", "F 2.542 2.482 0.491", "F 2.113 1.252 -2.240", "F 1.352 3.541 -1.468", "O 0.954 -0.247 2.388", "O 0.856 -1.924 -1.279", "O -0.462 -3.030 0.853", "O 1.835 0.107 -0.008", "H 0.971 0.573 2.904", "H -1.701 -0.135 -2.397", "H -3.874 0.788 0.088", "H -0.836 2.683 -0.670", "H 0.003 -0.332 2.028", "H 0.025 -1.503 -1.602", "H 0.524 -2.467 -0.521", "H 0.062 -3.243 1.639", "H -0.830 -2.108 1.024", "H 1.483 -0.700 -0.532", "H 1.564 -0.020 0.970"], "saddle 1": ["O -1.291 -0.489 1.241", "Ge -1.532 0.512 -0.157", "O -1.562 -0.505 -1.665", "O -3.087 1.418 -0.096", "N -0.322 1.842 -0.479", "Ge 1.482 1.877 -0.678", "F 2.514 2.547 0.624", "F 2.289 1.323 -2.181", "F 1.454 3.564 -1.409", "O 0.920 -0.223 2.244", "O 0.894 -1.858 -1.385", "O -0.518 -3.006 0.710", "O 1.878 0.176 0.065", "H 0.970 0.582 2.783", "H -2.182 -1.248 -1.588", "H -3.820 0.854 0.198", "H -0.761 2.695 -0.827", "H -0.116 -0.309 1.864", "H 0.094 -1.388 -1.708", "H 0.524 -2.405 -0.651", "H -0.005 -3.277 1.486", "H -0.852 -2.088 0.929", "H 1.566 -0.590 -0.501", "H 1.463 -0.004 1.181"], "intermediate 2": ["O -0.731 2.865 0.336", "Ge 0.162 1.471 0.978", "O 0.442 1.984 2.667", "O 1.729 1.334 0.147", "N -0.825 -0.065 0.756", "Ge -0.335 -1.655 1.546", "F -0.848 -2.096 3.201", "F -1.830 -2.532 0.905", "F 1.163 -0.845 2.298", "O -1.040 2.391 -2.352", "O 0.779 -2.802 0.718", "O -0.591 -0.331 -2.091", "O 1.985 -1.068 -1.200", "H -0.860 2.768 -0.643", "H 0.832 1.244 3.161", "H 1.847 0.461 -0.309", "H -1.835 0.093 0.750", "H -0.307 2.768 -2.861", "H -1.235 -0.944 -2.478", "H 0.267 -3.457 0.216", "H -0.759 -0.347 -1.115", "H -0.884 1.416 -2.362", "H 1.170 -0.907 -1.720", "H 1.704 -1.747 -0.549"], "saddle 2": ["O 0.213 2.443 -0.039", "Ge -0.018 1.184 -1.296", "O -1.759 0.845 -1.418", "O 0.596 1.933 -2.801", "N 0.986 -0.308 -1.091", "Ge 0.986 -1.426 0.371", "F 2.681 -2.007 -0.036", "F -0.512 -0.547 1.069", "F 1.359 -1.856 2.085", "O 2.186 0.787 1.439", "O -2.130 -1.883 -1.567", "O -1.404 1.767 2.095", "O 0.060 -2.890 -0.175", "H 1.640 1.493 1.040", "H -1.923 -0.133 -1.476", "H 0.198 2.802 -2.968", "H -1.105 0.855 1.891", "H -0.172 -3.473 0.564", "H -0.415 2.337 0.718", "H 1.885 -0.268 -1.570", "H -2.940 -2.160 -1.112", "H 1.974 0.821 2.384", "H -0.991 1.984 2.945", "H -1.395 -2.299 -1.054"], "intermediate 3": ["O -1.567 -0.448 -2.633", "Ge -0.568 0.790 -1.804", "O 0.224 1.788 -3.062", "O -1.649 1.978 -1.055", "N 0.656 0.047 -0.661", "Ge 0.343 -1.644 0.181", "F 2.072 -2.163 -0.191", "F -0.300 -2.509 -1.334", "F 0.161 -3.214 1.123", "O 1.151 -0.952 2.001", "O -1.713 1.432 1.626", "O 1.138 1.654 1.528", "O -1.325 -1.089 0.762", "H 2.035 -1.325 2.155", "H 0.721 1.246 -3.696", "H -1.728 1.838 -0.075", "H 1.006 1.254 0.618", "H -1.765 -1.794 1.260", "H -1.265 -1.331 -2.330", "H 1.564 0.016 -1.132", "H -1.593 0.471 1.402", "H 1.260 0.042 2.004", "H 1.947 2.184 1.482", "H -0.806 1.729 1.830"], "saddle 3": ["O -1.689 1.938 -1.001", "Ge -0.581 0.820 -1.805", "O -1.471 -0.440 -2.687", "O 0.237 1.731 -3.103", "N 0.668 0.079 -0.632", "Ge 0.353 -1.690 0.207", "F 2.079 -2.157 -0.216", "F -0.240 -2.459 -1.376", "F 0.161 -3.297 1.062", "O 1.109 -0.987 1.951", "O -1.624 1.399 1.648", "O 1.102 1.430 1.433", "O -1.333 -1.139 0.721", "H 1.996 -1.347 2.119", "H -1.173 -1.318 -2.363", "H 0.583 2.583 -2.791", "H 0.908 0.867 0.321", "H -1.794 -1.850 1.190", "H -1.729 1.793 -0.014", "H 1.553 0.001 -1.145", "H -1.588 0.434 1.428", "H 1.206 0.071 1.884", "H 1.940 1.913 1.422", "H -0.672 1.625 1.745"], "intermediate 4": ["O 1.952 -2.664 0.693", "Ge 0.681 -1.430 0.772", "O -0.792 -2.063 0.014", "O 0.557 -1.081 2.490", "N 1.174 0.137 -0.181", "Ge -0.245 1.457 -0.998", "F 1.240 2.440 -1.488", "F -1.305 2.642 -1.914", "F -0.038 0.458 -2.553", "O -0.377 2.373 0.616", "O 0.091 -2.280 -2.731", "O -0.901 1.107 2.902", "O -1.677 0.353 -0.548", "H 0.292 3.071 0.672", "H -1.320 -1.252 -0.246", "H -0.018 -0.280 2.673", "H 1.769 -0.146 -0.968", "H 1.774 0.705 0.428", "H 2.056 -3.033 -0.200", "H -2.154 0.723 0.210", "H -0.256 -2.464 -1.837", "H -0.728 1.606 2.054", "H -1.853 0.923 2.899", "H 0.080 -1.301 -2.759"], "saddle 4": ["O 1.805 0.436 1.379", "Ge 1.920 -0.295 -0.243", "O 1.472 -2.013 -0.237", "O 3.667 -0.417 -0.622", "N 0.798 0.590 -1.378", "Ge -2.051 -0.435 -0.811", "F -1.759 -0.865 0.951", "F -3.752 -0.971 -0.722", "F -2.201 0.039 -2.581", "O -1.075 -1.891 -1.249", "O -2.037 1.299 -0.312", "O -0.196 2.233 1.472", "O 0.128 -1.245 2.946", "H 1.076 1.117 1.426", "H 0.534 -2.092 -0.541", "H 4.127 0.430 -0.508", "H 0.913 0.318 -2.356", "H 0.858 1.607 -1.307", "H -2.032 1.864 -1.102", "H -0.620 2.220 2.344", "H -0.951 -1.915 -2.212", "H -0.883 1.888 0.848", "H 0.847 -0.728 2.528", "H -0.589 -1.174 2.286"], "the products' complex": ["O 3.232 -2.297 1.367", "Ge 1.945 -1.293 0.705", "O 1.993 0.364 1.272", "O 0.443 -2.160 0.928", "N 2.199 -1.177 -1.219", "Ge -1.366 0.981 -0.833", "F -2.843 1.678 0.095", "F 0.061 0.315 -1.906", "F -2.549 0.261 -2.084", "O -1.496 -0.646 0.093", "O -1.274 2.591 -1.758", "O -3.246 0.847 2.629", "O -0.180 1.558 0.511", "H -2.138 -1.201 -0.373", "H 1.148 0.853 0.976", "H -0.333 -1.584 0.607", "H 3.081 -0.710 -1.463", "H -3.086 1.137 1.703", "H -0.596 2.510 -2.444", "H 2.197 -2.103 -1.663", "H 1.403 -0.614 -1.609", "H -2.717 0.041 2.717", "H 0.032 2.488 0.340", "H 4.089 -1.840 1.408"], "held point 2": ["O -0.303 2.554 0.099", "Ge 0.411 1.177 0.978", "O 0.751 1.985 2.551", "O 1.738 0.357 0.265", "N -1.040 -0.020 1.224", "Ge -0.963 -1.608 2.033", "F -1.980 -1.752 3.446", "F -1.498 -2.964 1.077", "F 0.615 -2.096 2.586", "O -0.511 1.724 -2.508", "O 1.285 -2.133 -0.544", "O -1.841 -0.543 -1.581", "O 2.117 0.897 -2.293", "H -0.417 2.331 -0.862", "H 1.192 1.385 3.173", "H 2.002 0.685 -1.314", "H -1.891 0.475 1.514", "H 0.426 1.414 -2.553", "H -2.808 -0.481 -1.607", "H 1.451 -1.205 -0.204", "H -1.608 -0.425 -0.634", "H -1.025 0.913 -2.289", "H 2.285 0.042 -2.716", "H 1.611 -2.714 0.158"]}, "run_times": ["search by a learned potential (OrbMol-v2) plus a model of solvation (24 atoms): 616 s on 32 vCPUs (AMD EPYC).", "convergence of saddles, with the descents to their ends, by B3LYP-D4 in C-PCM water, in PySCF, 9 runs (24 atoms): 397 to 956 s each on 8 vCPUs (AMD EPYC, Intel Xeon).", "relaxation of the lowest candidates by B3LYP-D4 in C-PCM water, in PySCF, 7 runs (13 to 24 atoms): 312 to 606 s each on 8 vCPUs (AMD EPYC, Intel Xeon).", "vibrations by B3LYP-D4 in C-PCM water, in PySCF, 13 runs (13 to 24 atoms): 215 to 1,270 s each on 16 vCPUs (AMD EPYC, Intel Xeon).", "def2-TZVPD single points in PySCF, in four functionals in SMD water, and in ωB97M-V also in C-PCM and a vacuum, 14 runs (24 atoms): 521 to 825 s each on 8 vCPUs (AMD EPYC, Intel Xeon).", "search by a learned potential (OrbMol-v2) plus a model of solvation, 2 runs (11 to 13 atoms): 117 to 298 s each on 16 vCPUs (AMD EPYC).", "relaxation of the lowest candidates by B3LYP-D4 in C-PCM water, in PySCF, 4 runs (3 to 11 atoms): 17 to 108 s each on 4 vCPUs (AMD EPYC).", "vibrations by B3LYP-D4 in C-PCM water, in PySCF, 4 runs (3 to 11 atoms): 7 to 147 s each on 4 vCPUs (AMD EPYC).", "search by a learned potential (OrbMol-v2) plus a model of solvation, 3 runs (3 to 10 atoms): 10 to 231 s each on 4 vCPUs (AMD EPYC).", "def2-TZVPD single points in PySCF, in four functionals in SMD water, and in ωB97M-V also in C-PCM and a vacuum, 5 runs (3 to 13 atoms): 18 to 296 s each on 4 vCPUs (AMD EPYC, Intel Xeon)."]}